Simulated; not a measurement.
{"property": "the formation energy and dipole of a step, from a vicinal face", "crystal": "fcc Cu", "terrace": "(110)", "step": "the step along [1-10]", "vicinal_face": "(9 9 -1)", "PBEsol_sizes_ang": {"terraces' width": 16.06, "step's period": 2.52, "step's height": 1.26}, "series": ["The step along [1-10] on Cu(110), by the terraces' width", "The step along [1-10] between (110) terraces, on the (9 9 -1) faces of fcc crystals, by the crystal"], "method": "Plane-wave PAW DFT in VASP 6.6.1, in r²SCAN+rVV10, PBEsol, RPBE and LDA, with the dataset Cu (made for PBE), a cutoff of 400 eV and 0.3 eV of first-order Methfessel–Paxton smearing, from which the energies are extrapolated to none. In rVV10, b is 11.95. PBEsol relaxed the atoms, keeping their symmetry, until no force passed 0.006 eV/Å, with rough real-space projectors and 19 k-points in the whole zone. Each method's energy is a single point on that structure, stretched to the method's own bulk lattice, on 104 k-points in PBEsol and as dense a mesh in the others. Each slab's energy includes a small correction for the truncation of its Ewald sum. The runs have no spin. There is no spin–orbit, zero-point or thermal term. No reconstruction was tried, though some real faces and edges have one.", "definitions": "A vicinal face is a regular staircase of terraces and steps, each one layer high. The step's energy is the face's energy less that of its terraces, for each period or length of step, so it includes the steps' interaction at this spacing. The terraces' part is read from a straight line through the energies of relaxed flat slabs of 6 to 21 layers, whose single points have 1188 k-points, at as many Cu atoms for the area projected on the terrace. That fit, and the mean that gives the terrace's work function, weight the thicker slabs more. The dipole is the fall in the work function from the flat terrace's, times the face's area for each period of step and the vacuum's permittivity, and is positive with its positive end outward. Each slab was cut from the bulk crystal with a centre of inversion, so that its two faces are alike, and no atom is held. Lengths are in Å, and atoms are listed from the outermost in. Neighbours are those within 3.03 Å as cut. An atom's move and the mean change in its distances to them are from the slab as cut. Its d centre is the mean energy of its filled d states, relative to the Fermi level.", "known_errors": "This method missed our check against 13 measured step energies, some of which are free energies at high temperature. r²SCAN+rVV10's median error was 17% (PBEsol 11%, LDA 14%, RPBE 41%), within our mark of 20%, but only 61% of clearly different pairs came in the right order, where we asked for 80%. Its eight values on Cu, Ag, Pt and Pb were all within 20%, and two on TiN(100) within 31%. On Nb(110) it was five times the measured value, whose surface probably held oxygen. Its dipoles were 28% under the measured one on Cu(111), and 76% under on Pt(111). In PBEsol tests, steps' energies on Cu(111), Cu(100), Ru(0001), Mo(110) and Ir(111) stayed within ±1.5% in slabs 16 to 24 Å thick. Al's were up to 17% higher at 18 Å than at 24 Å with a denser k-mesh and wider smearing, and their dipoles were up to 3.5 times as large, or of the other sign. From 24 to 36 Å, four of Al's then stayed within ±3%, though their dipoles still moved by 10 to 28%. One on Ir(110) varied by ±9% from 18 to 30 Å, one on Pb(100) by ±10% from 18 to 24 Å, and one on Pb(111) by ±13% from 18 to 36 Å. On wide terraces of Cu and Ag, a k-mesh 1.7 times as dense each way moved them by 1 to 3%. Relaxing in each method moved those on Cu, Ru, Mo and TiN(100) by at most 0.5%. None of 13 steps found a lower structure when shaken in a cell twice as long.", "step_energy_meV_per_period": {"r²SCAN+rVV10": 19, "PBEsol": 7, "RPBE": -5, "LDA": 9}, "step_energy_meV_per_ang": {"r²SCAN+rVV10": 7.6, "PBEsol": 2.9, "RPBE": -2.0, "LDA": 3.6}, "agreement": "Its sign is too close to tell in at least one method, which is within 10 meV of zero.", "changes_in_PBEsol's_energy_per_period_in_numerical_checks": {"a slab about 13 Å thick in place of 18": "-5 meV", "a k-mesh about 1.25 times as coarse each way": "+13 meV", "the two flat slabs of the nearest thicknesses in place of the line through all": "-1 meV"}, "vicinal_face's_surface_energy_J_per_m2": {"r²SCAN+rVV10": 2.09, "PBEsol": 1.886, "RPBE": 1.295, "LDA": 2.073}, "vicinal_face's_work_function_eV": {"r²SCAN+rVV10": 4.5, "PBEsol": 4.52, "RPBE": 4.22, "LDA": 4.79}, "step_dipole_debye_per_period": {"r²SCAN+rVV10": -0.041, "PBEsol": -0.038, "RPBE": -0.035, "LDA": -0.034}, "change_in_PBEsol's_dipole_on_the_thinner_slab": "-0.022 debye (57%)", "in_PBEsol": {"missing_neighbours_per_period_beyond_the_terraces'": 0.0, "estimate_from_the_terrace's_energy_and_square_roots_of_neighbour_counts_meV_per_period": -21, "fall_in_the_step's_energy_by_relaxation_meV_per_period": -3, "slab": {"face": "(9 9 -1)", "atoms": {"Cu": 64}, "thickness_in_the_terrace's_layers": 14.2, "cell_ang": [[2.524, 0.0, 0.0], [1.262, 16.112, 0.0], [0.0, 0.0, 29.6]], "upper_face's_atoms_that_lack_neighbours": ["Cu at 2.52 15.42 23.47; 7 neighbours; moved by +0.00 +0.00 -0.13; bonds -1.8%; d centre -2.43 eV", "Cu at 2.52 11.86 23.24; 7 neighbours; moved by +0.00 +0.00 -0.09; bonds -1.8%; d centre -2.38 eV", "Cu at 2.52 8.31 22.96; 7 neighbours; moved by +0.00 +0.01 -0.08; bonds -1.8%; d centre -2.37 eV", "Cu at 2.52 4.74 22.68; 7 neighbours; moved by +0.00 +0.00 -0.09; bonds -1.8%; d centre -2.38 eV", "Cu at 2.52 1.19 22.48; 9 neighbours; moved by +0.00 +0.01 -0.01; bonds -0.7%; d centre -2.57 eV", "Cu at 1.26 13.72 22.22; 11 neighbours; moved by +0.00 -0.02 +0.02; bonds -0.5%; d centre -2.83 eV", "Cu at 1.26 10.17 21.96; 11 neighbours; moved by +0.00 -0.01 +0.04; bonds -0.4%; d centre -2.81 eV", "Cu at 1.26 6.62 21.69; 11 neighbours; moved by +0.00 -0.01 +0.04; bonds -0.3%; d centre -2.80 eV", "Cu at 1.26 3.05 21.42; 11 neighbours; moved by +0.00 -0.02 +0.05; bonds -0.3%; d centre -2.81 eV"]}}, "terrace's_surface_energy_J_per_m2": {"r²SCAN+rVV10": 2.089, "PBEsol": 1.889, "RPBE": 1.301, "LDA": 2.076}, "terrace's_work_function_eV": {"r²SCAN+rVV10": 4.46, "PBEsol": 4.49, "RPBE": 4.19, "LDA": 4.75}, "bulk_lattices_ang": {"r²SCAN+rVV10": {"a": 3.571}, "PBEsol": {"a": 3.57}, "RPBE": {"a": 3.677}, "LDA": {"a": 3.528}}, "doubts": ["Some of these results are doubtful; see the notes after them."], "notes_on_the_results": {"doubts": ["A numerical check moves PBEsol's 7 meV by 13 meV, so the values may be off by about as much.", "The thinner slab moves PBEsol's dipole of -0.038 debye by 0.022, so the dipoles are only rough."]}, "run_times": ["r²SCAN+rVV10 fit of a bulk lattice, in VASP (1 atoms): 269 s on 16 vCPUs (AMD EPYC).", "PBEsol fit of a bulk lattice, in VASP (1 atoms): 50 s on 16 vCPUs (AMD EPYC).", "RPBE fit of a bulk lattice, in VASP (1 atoms): 55 s on 16 vCPUs (AMD EPYC).", "LDA fit of a bulk lattice, in VASP (1 atoms): 34 s on 16 vCPUs (AMD EPYC).", "PBEsol relaxation of a slab, in VASP, 2 runs (46 to 64 atoms): 409 to 1,247 s each on 32 vCPUs (AMD EPYC).", "r²SCAN+rVV10 single point of a slab, in VASP (64 atoms): 8,910 s on 32 vCPUs (Intel Xeon).", "PBEsol relaxation of a slab, in VASP, 16 runs (6 to 21 atoms): 163 to 4,644 s each on 16 vCPUs (AMD EPYC, Intel Xeon).", "r²SCAN+rVV10 single point of a slab, in VASP, 16 runs (6 to 21 atoms): 449 to 6,223 s each on 16 vCPUs (AMD EPYC, Intel Xeon).", "PBEsol single point of a slab, in VASP, 3 runs (46 to 64 atoms): 1,313 to 2,031 s each on 32 vCPUs (AMD EPYC, Intel Xeon).", "PBEsol single point of a slab, in VASP, 16 runs (6 to 21 atoms): 169 to 3,478 s each on 16 vCPUs (AMD EPYC, Intel Xeon).", "RPBE single point of a slab, in VASP (64 atoms): 4,483 s on 32 vCPUs (AMD EPYC).", "RPBE single point of a slab, in VASP, 16 runs (6 to 21 atoms): 142 to 3,280 s each on 16 vCPUs (AMD EPYC, Intel Xeon).", "LDA single point of a slab, in VASP (64 atoms): 3,079 s on 32 vCPUs (AMD EPYC).", "LDA single point of a slab, in VASP, 16 runs (6 to 21 atoms): 107 to 4,640 s each on 16 vCPUs (AMD EPYC, Intel Xeon)."]}